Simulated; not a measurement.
{"film": "amorphous InGaZnO₄ of low density (4.75 g/cm³)", "defect": "one added H", "series": "Added H atoms in amorphous InGaZnO₄ of low density (4.75 g/cm³), from site to site", "method": "Plane-wave PAW DFT in our DFT code, at the one k-point (¼, ¼, ¼) and at the film's own fixed lattice. r²SCAN found the structures, with the middle of a smooth cutoff at 330 eV in the searches and then at 540 eV. HSE06, DD-PBE0 and HISS are single points at those structures, at 510 eV. DD-PBE0 has 1/ε∞ = 0.337 of exact exchange, by the film's calculated ε∞, and HISS is a double range-separated hybrid. An even number of electrons was relaxed without spin, and then tested for a lower magnetic state in r²SCAN, but in the hybrids only at saddles with a narrow gap. \"HSE06, relaxed\" is no single point, but has each structure converged again in HSE06. At each charge DFT relaxed starting structures about the site, and for a full shell that stayed there a learned potential proposed more. The lowest form at the site was taken, which needn't be the lowest in the cell. Where hops were searched, it then settled, step by step, into any lower minimum that it reaches with its electrons kept, either over less than 0.2 eV or, if that minimum is no hop away, by a way no higher than its lowest hop. Values are for the settled form unless they say otherwise. H was searched throughout one sphere, of radius 3.5 Å about an O, so its forms lie at different places. At +1 it's a hydroxyl. At −1 it was searched as H⁻ on metal, and separately as a hydroxyl beside two electrons that metals trap within 4.2 Å of the H, and a level takes the lower of those in each method unless it says otherwise. That second search mostly began by drawing two metals together as the O between them made way. It had no learned potential, hops or settling, so how fast its form arises is unknown, and charge 0 wasn't started from it. A formation energy has the Fermi level at the conduction edge, counts O from ½O₂ and H from ½H₂ at rest, and has Kumagai and Oba's correction for a charge's images. A level (q/q′) is the Fermi level at which those charges tie. Levels are counted from the same method's conduction edge in the perfect cell, with its atoms at rest, so a negative one is in the gap and a positive one in the band. That edge is at Γ, from a 2×2×2 mesh. Electrons that spread over more than a quarter of the atoms are the band's, and give no value. Atoms' shares and charges, lengths and harmonic wavenumbers are r²SCAN's. A free energy adds the ideal gas and three modes for each atom that comes or goes, and no other change in the film's vibrations or edges. To see whether the glass itself had relaxed, each full shell's form was undone, with any missing O put back in the best of up to 25 holes. A form one hop away wasn't, and may include such a gain. It's the end of one of the lowest few hops, and others may end lower. In, Ga and Zn count as bonded to O within 2.65, 2.35 and 2.5 Å, and to H within 2.45, 2.2 and 2.25. A bond to O is broken or made if it passes that by 0.15 Å on both sides. Coordinates are in Å from the O, the vacant site, the H or the middle of two H.", "film's_making": "The film is modelled by 8 cubic, periodic and stoichiometric cells of 168 atoms, with no surface and no hydrogen of their own. A learned potential cooled each from a melt, at 10 K/ps from 1,900 to 700 K, in a swollen box that it then released, which left it less dense, with wider voids. r²SCAN relaxed the cells to zero pressure, though a cube keeps a shear stress of about 1 GPa, and aged them: it put a vacancy (neutral, and +2) or a proton at each O, or a hydride beside each metal atom, relaxed, undid that and relaxed again, and kept any form that was over 0.04 eV lower with no O–O or metal–metal bond. A wider search can still find lower ones. A sputtered or ALD film isn't made so, and its structure may differ.", "known_errors": "At 34 sites r²SCAN's search was repeated with twice the effort and another seed. Of their 60 forms, 49 kept their energy within 0.05 eV. Seven came out lower, by up to 0.4 eV (about 30% of r²SCAN's gap), and four higher, by up to 0.75. Forms in five compositions were relaxed again in cells eight times as large, in r²SCAN at the lower cutoff and with no new search. Some bare vacancies then gave their electrons to the band, and fell by 0.4 to 1.5 eV (30% of r²SCAN's gap or more), so the small cell can hold forms that a film wouldn't. They were all three neutral ones whose filled level lay within 0.3 eV of the conduction edge, three of 13 from there to 0.7, and seven of nine at +1 within 0.6, but none of 13 deeper forms. With electrons kept at the defect, 39 levels moved by 0.05 eV (root mean square; 4% of that gap), and 81 formation energies by 0.06, but 20 others, in which more than five atoms move over 0.5 Å, by 0.18 (15%). At the same structures, 16 r²SCAN levels differed in VASP by 0.04 eV, and 40 formation energies by 0.07 (root mean squares; 3 and 5% of the gap). From each method's conduction edge, 29 levels lay on average 0.57 eV higher in r²SCAN than in the RPA with G₀W₀'s edge, and 0.40 higher in HSE06 (19 and 14% of G₀W₀'s gap). DD-PBE0's and HISS's differed from the RPA's by 2 and 5% of it (root mean squares), though their gaps are 17% wider. Those tests were made before the hydroxyl was searched at −1. With about twice the starts its energy stayed within 0.05 eV at 17 of 24 sites, fell at six, by up to 0.3 eV (about 25% of r²SCAN's gap), and rose at one, by 0.4. A site then also starts from the whole cell's other minima, which lowered about one in eight, by a median of 0.3 eV and up to 1.2. Others may be missed by as much. In cells eight times as large, 20 forms with two electrons trapped beside one H were relaxed again too. Five of the nine whose filled level lay over r²SCAN's conduction edge or within 0.3 eV of it gave them to the band, but none of 11 deeper ones. With their electrons kept, their levels moved by 0.05 eV (root mean square; 3% of r²SCAN's gap). With the hydroxyl, 13 r²SCAN levels differed in VASP by 0.02 eV (2% of the gap), and 11 lay on average 0.57 eV over the RPA's, HSE06's 0.36 over, DD-PBE0's 0.04 under and HISS's 0.06 over (19, 12, 1 and 2% of G₀W₀'s gap). The correction for images puts its whole charge at the H, which by a model of two point charges lowers its level by about 0.02 eV.", "lab_check": "We found no measured thermodynamic level or formation energy of this defect in an amorphous film, so those and their trends with composition are unchecked. r²SCAN and HSE06 make H a shallow donor in crystalline ZnO, In₂O₃ and β-Ga₂O₃, as H or muonium is observed to be, while DD-PBE0 and HISS put its (+1/−1) level 0.3 eV under β-Ga₂O₃'s conduction edge. In dense amorphous InGaZnO₄ each method makes the lowest H⁺ stabler than the lowest H⁻ up to the conduction edge, in all eight cells, and in HSE06 no neutral atom was stable at any of 58 sites, as measured carriers and muons imply. A hydroxyl beside two trapped electrons, which was searched after that check, is stabler than the cell's lowest H⁺ at the edge in one of them in DD-PBE0 and HISS, and in none in r²SCAN or HSE06. With no bar set, H⁻'s filled level there (at the 50 or so sites where it stood out from the valence band) was on average 27% shallower in HSE06 than a measured state that grows with H but may be OH's, and 3 to 6% deeper in HISS and DD-PBE0. Five of hydrogen's harmonic wavenumbers in crystalline ZnO and In₂O₃ were 5.3% from measured ones in r²SCAN (root mean square, with the stretches' anharmonicity taken out), which just misses our bar of 5%. HSE06's gap of amorphous InGaZnO₄ is 21% under measured ones, and DD-PBE0's and HISS's are 8 to 9% over.", "cell": {"atoms": "In24 Ga24 Zn24 O96", "side_Å": 13.98, "film's_density_g/cm³": 4.75}, "site": "cell 8, site 152, an O that was chosen at random, apart from its cell's others", "cell's_gap_eV": {"r²SCAN": 1.48, "HSE06": 2.58, "DD-PBE0": 4.12, "HISS": 3.45, "HSE06, relaxed": 2.63}, "calculated_static_permittivity_in_the_correction": 8.0, "charges": [{"charge": "+1", "starting_structures": "46, of which 5 went to another place or bonding", "hydrogen_is": "a hydroxyl", "hydrogen": [{"nearest_O_Å": 0.972, "next_O_Å": 2.32, "between_those_O_Å": 2.98, "nearest_O's_metals": "Zn at 1.91 Å (3 O), Ga at 1.95 Å (4 O)", "Bader_charge_e": 0.61}], "from_the_chosen_site_Å": 4.19, "film's_change": {"furthest_move": "Zn by 2.51 Å", "move_over_0.5_Å": "1 Zn and 2 O", "bonds_broken": "3 Zn–O", "bonds_made": "1 Zn–O"}, "atoms_within_3.5_Å_xyz": "H 0.00 0.00 0.00; O 0.35 0.68 -0.60; O -2.23 -0.61 0.14; Zn -0.39 0.34 -2.33; Ga 0.28 2.43 0.26; Zn -2.42 1.24 -0.35; O -0.07 -2.70 -1.06; O 0.66 2.05 1.98; O -0.67 -0.97 2.74; Zn 0.40 0.56 3.20; O -1.46 2.94 -0.13; Zn -2.37 -1.19 1.95; O -2.14 1.22 -2.36; Ga 1.67 -2.97 -0.69", "H's_wavenumbers_cm⁻¹": [3643, 1004, 573], "formation_energy_eV": {"r²SCAN": -0.59, "HSE06": -0.52, "DD-PBE0": 0.11, "HISS": -0.19, "HSE06, relaxed": -0.49}, "of_which_the_images'_correction_in_r²SCAN_eV": 0.15, "to_add_for_a_free_energy_eV": {"for its H, against 0.05 bar of H₂": {"100 °C": 0.44}}}, {"charge": "0", "searched_without": "any start from the hydroxyl beside trapped electrons, which with one electron may be a form too, and the lowest", "starting_structures": "2, of which 1 gave electrons to the conduction band", "hydrogen_is": "H on metal", "hydrogen": [{"nearest_O_Å": 2.646, "its_metals": "Zn at 1.57 Å (3 O)", "Bader_charge_e": -0.16}], "from_the_chosen_site_Å": 4.96, "film's_change": {"furthest_move": "Zn by 0.29 Å"}, "formation_energy_eV": {"r²SCAN": 1.57, "HSE06": 1.92, "DD-PBE0": 2.04, "HISS": 2.08, "HSE06, relaxed": 1.91}}, {"charge": "−1", "searched_as": "H⁻ on metal", "starting_structures": "45, of which 1 went to another place or bonding and 1 gave electrons to the conduction band", "hydrogen_is": "H on metal", "hydrogen": [{"nearest_O_Å": 2.551, "its_metals": "Ga at 1.68 Å (4 O), Zn at 1.83 Å (3 O)", "Bader_charge_e": -0.45}], "from_the_chosen_site_Å": 3.47, "film's_change": {"furthest_move": "O by 0.43 Å"}, "atoms_within_3.5_Å_xyz": "H 0.00 0.00 0.00; Ga -0.71 1.52 -0.16; Zn -0.15 -1.51 -1.03; O 1.03 2.29 0.45; O -2.45 0.74 -0.40; O -1.55 -2.18 0.03; O 0.96 -1.13 -2.48; O -0.39 2.25 -1.87; Ga -2.94 -0.95 -0.08; In 1.52 1.92 2.40; O 3.17 0.56 -1.22; In 1.88 2.53 -1.45; O -0.49 1.77 2.97", "H's_wavenumbers_cm⁻¹": [1478, 939, 658], "highest_filled_Kohn–Sham_level_with_over_8%_on_H,_where_near_or_over_the_valence_edge_eV": {"r²SCAN": -1.09, "HSE06": -2.1, "DD-PBE0": -3.59, "HISS": -2.87, "HSE06, relaxed": -2.14}, "formation_energy_eV": {"r²SCAN": 0.55, "HSE06": 0.45, "DD-PBE0": -0.17, "HISS": 0.16, "HSE06, relaxed": 0.41}, "of_which_the_images'_correction_in_r²SCAN_eV": 0.17, "to_add_for_a_free_energy_eV": {"for its H, against 0.05 bar of H₂": {"100 °C": 0.31, "250 °C": 0.43}}}, {"charge": "−1", "searched_as": "a hydroxyl beside two trapped electrons", "starting_structures": "100, of which 10 trapped their charge elsewhere in the film, 23 went to another place or bonding and 20 gave electrons to the conduction band", "hydrogen_is": "a hydroxyl", "hydrogen": [{"nearest_O_Å": 0.963, "next_O_Å": 2.87, "between_those_O_Å": 3.05, "nearest_O's_metals": "Zn at 1.96 Å (4 O), In at 2.22 Å (5 O)", "Bader_charge_e": 0.56}], "trapped_electrons": {"of_the_highest_filled_level": "In with 3 O has 22% (and gains 0.72 e), Zn with 3 O has 16% (and gains 0.37 e), Zn with 4 O has 6% (and gains 0.10 e)", "closest_of_those_metals": "In–Zn at 2.63 Å, against 3.49 in the perfect film"}, "from_the_chosen_site_Å": 2.7, "film's_change": {"furthest_move": "O by 2.91 Å", "move_over_0.5_Å": "2 O, 1 Zn, 1 Ga and 1 In", "bonds_broken": "1 In–O, 1 Ga–O and 2 Zn–O", "bonds_made": "1 In–O, 2 Ga–O and 1 Zn–O"}, "atoms_within_3.5_Å_xyz": "H 0.00 0.00 0.00; O 0.26 0.84 0.39; Zn -1.34 1.93 0.68; In 1.09 2.21 -1.14; O -1.11 -0.89 2.49; Ga 0.67 -1.27 2.64; O -1.10 2.51 -1.29; O 2.31 -0.82 1.89; O 2.98 1.37 -0.80; Zn 3.30 0.32 0.72", "H's_wavenumbers_cm⁻¹": [3798, 723, 562], "trapped_electrons'_Kohn–Sham_level_eV": {"r²SCAN": -0.6, "HSE06": -1.23, "DD-PBE0": -2.53, "HISS": -1.72, "HSE06, relaxed": -1.26}, "formation_energy_eV": {"r²SCAN": -0.02, "HSE06": -0.25, "DD-PBE0": -0.79, "HISS": -0.35, "HSE06, relaxed": -0.29}, "of_which_the_images'_correction_in_r²SCAN_eV": 0.11, "to_add_for_a_free_energy_eV": {"for its H, against 0.05 bar of H₂": {"100 °C": 0.43}}, "relaxed_at_+1,_in_r²SCAN_at_the_lower_cutoff": {"over_the_form_given_at_+1_eV": 0.64, "film's_furthest_atom_from_its_first_place_Å": 2.96}}], "level_(+1/−1)_from_the_conduction_edge_eV": {"r²SCAN": 0.28, "HSE06": 0.14, "DD-PBE0": -0.45, "HISS": -0.08, "HSE06, relaxed": 0.1}, "that_level_with_each_form_at_−1_eV": {"searched as H⁻ on metal": {"r²SCAN": 0.57, "HSE06": 0.49, "DD-PBE0": -0.14, "HISS": 0.18, "HSE06, relaxed": 0.45}, "searched as a hydroxyl beside two trapped electrons": {"r²SCAN": 0.28, "HSE06": 0.14, "DD-PBE0": -0.45, "HISS": -0.08, "HSE06, relaxed": 0.1}}, "stable_charge_at_the_conduction_edge,_before_any_hop": {"r²SCAN": "+1", "HSE06": "+1", "DD-PBE0": "−1", "HISS": "−1", "HSE06, relaxed": "+1"}, "those_methods_agree_on_it": false, "repeats": [{"method": "Exact exchange with RPA correlation in our DFT code, on r²SCAN's orbitals, with a screening cutoff of 200 eV and at the same k-point and structures. The program warns of so coarse a mesh, but in one InGaZnO₄ cell a 2×2×2 one moved a level and two barriers by under 0.01 eV (about 1% of a barrier). The gap and the edge are G₀W₀'s, on r²SCAN, with a 2×2×2 mesh and a screening cutoff of 100 eV, and the images' correction is r²SCAN's.", "cell's_gap_eV": 3.13, "level_(+1/−1)_with_the_first_form_at_−1,_from_the_conduction_edge_eV": -0.07}], "notes": ["At charge +1, it settled outside the places or the bonding that were searched, and the values are for where it went.", "At charge +1, the film doesn't go back once the defect is undone, but in r²SCAN stays 0.55 eV over where it began.", "In the second form at −1, the film doesn't go back once the defect is undone, but in r²SCAN stays 1.09 eV over where it began.", "A run of this site's repeat in the RPA or G₀W₀ failed, so what rests on it isn't given."], "note_on_the_runs": "A run of rough relaxations has up to four, with the time of all and the steps of the longest.", "run_times": ["rough r²SCAN relaxations of a search, in our DFT code, 30 runs (168 to 169 atoms): 61 to 670 s each on 8 vCPUs (AMD EPYC).", "relaxations with a learned potential, and not DFT, 2 runs (169 atoms): 6 s each on one shared H100.", "r²SCAN relaxation and single point, in our DFT code, 7 runs (168 to 169 atoms): 220 to 896 s each on 8 vCPUs (AMD EPYC, Intel Xeon).", "single points in HSE06, DD-PBE0, HISS, with the search for lower states, in our DFT code, 4 runs (168 to 169 atoms): 52 to 169 s each on one H200.", "HSE06 relaxation and single point, in our DFT code, 4 runs (168 to 169 atoms): 23 to 63 s each on one H200.", "r²SCAN force constants by finite differences, in our DFT code, 3 runs (169 atoms): 251 to 810 s each on 8 vCPUs (AMD EPYC, Intel Xeon).", "the molecule H₂ in each method, in our DFT code (2 atoms): 55 s on one H200.", "rough r²SCAN relaxations of a search, in our DFT code, 28 runs (168 to 169 atoms): 207 to 3,315 s each on 4 vCPUs (AMD EPYC, Intel Xeon).", "single points in HSE06, DD-PBE0, HISS, with the search for lower states, in our DFT code (169 atoms): 60 s on one H100.", "HSE06 relaxation and single point, in our DFT code (169 atoms): 29 s on one H100.", "single point with r²SCAN, then GW, in our DFT code (168 atoms): 48 s on one H200.", "single point with r²SCAN, then the RPA, in our DFT code, 2 runs (169 atoms): 138 to 139 s each on one H200.", "single points in r²SCAN, HSE06, DD-PBE0, HISS, with the search for lower states, in our DFT code (168 atoms): 151 s on one H200.", "single points in HSE06, with the search for lower states, in our DFT code (168 atoms): 49 s on one H200."]}